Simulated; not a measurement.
{"formula": "NiRh5Zn2B2", "space_group": "P4/mbm", "property": "orbital make-up of the electronic states", "method": {"name": "r²SCAN, with Löwdin's projections of the states", "program": "our DFT code", "known_error": "In our tests on 61 crystals, our DFT code and VASP agreed within 0.05 eV on a centre and 1 point on a share nine times in ten, but another choice of orbitals often changes a share by 10 to 60% of itself, and typically moves a centre by 0.1 eV, or by 0.3 for an early metal's d and 0.7 for a metal's p."}, "notes": ["Our DFT code projects the states on free atoms' orbitals, made orthogonal by Löwdin's method, and our own script averages over energy, so counts and shares are approximate.", "A shell's centre is the mean energy of the middle 80% of its filled states, over all its element's atoms, and its marks are the means around their 10% and 90% points. Its count includes its share of the bonds, so a formally empty shell has one too.", "In our tests against measurement (in arXiv:1505.05245 and arXiv:2007.11150), r²SCAN put the d states of Zn and Cd 1.6 to 3.2 eV too high.", "Energies are from the Fermi level, and states are counted down to −12 eV, or −17 for Zn 3d and B 2p. A shell may have gaps between its marks, so its centre is a mean and needn't be a level. Weight in a distant band can pull a mark far out, and the centre too.", "Densities of states are of both spins, and are converged to about 5%, except beside narrow peaks and in dips. Those at the Fermi level are averaged over about 0.1 eV, so beside a steep edge they take in its tail.", "The rest of the states lies in shells that aren't named, such as most elements' outer s, or in no orbital, as between the atoms. Most metals' empty p shells aren't projected on, so their neighbours' counts and shares take in part of that weight.", "The remaining notes are on the crystal's structure and ground state.", "r²SCAN can give a metal moments that are too large, or that the real one lacks, and can choose the wrong order."], "structure": {"cell": {"a": 9.233, "c": 2.838}, "sites": [["Ni", "2a", 0, 0, 0], ["Rh", "2c", 0, 0.5, 0.5], ["Rh", "8j", 0.0729, 0.2125, 0.5], ["Zn", "4g", 0.1769, 0.6769, 0], ["B", "4g", 0.3719, 0.8719, 0]], "relaxed_in": "r²SCAN", "starting_structure": "a calculated one from the Alexandria database"}, "values": {"filled_shells": {"Ni 3d": {"electrons_per_atom": 8.7, "centre_eV": -2.12, "lower_mark_eV": -4.1, "upper_mark_eV": -0.5}, "Rh 4d": {"electrons_per_atom": 8.4, "centre_eV": -2.87, "lower_mark_eV": -5.9, "upper_mark_eV": -0.8}, "Zn 3d": {"electrons_per_atom": 10.0, "centre_eV": -7.11, "lower_mark_eV": -7.4, "upper_mark_eV": -6.3}, "B 2p": {"electrons_per_atom": 2.4, "centre_eV": -4.9, "lower_mark_eV": -7.3, "upper_mark_eV": -1.6}}, "states_at_the_fermi_level_per_eV_per_atom": 0.36, "mean_states_per_eV_per_atom_in_ranges_from_the_fermi_level": {"−1.5 to 0 eV": 1.09, "−0.3 to 0 eV": 0.44, "0 to 0.3 eV": 0.41, "0 to 1.5 eV": 0.34}, "shares_at_the_fermi_level_percent": {"Rh 4d": 59, "Ni 3d": 22, "B 2p": 6, "the rest": 12}, "states_at_the_fermi_level_per_eV_per_atom_of_its_element": {"Ni 3d": 0.81, "Rh 4d": 0.43, "Zn 3d": 0.007, "B 2p": 0.11}}, "ground_state": {"method": "r²SCAN", "program": "our DFT code", "energy_above_hull_meV_per_atom": 62, "magnetic_order": "ferromagnetic"}, "notes_on_the_results": {"notes": ["Within 1.5 eV of the Fermi level the density of states, per eV and atom and averaged over about 0.1 eV, is highest (1.42) at −0.95 eV. Within 1.5 eV of the Fermi level it is lowest (0.23) at +0.85 eV."]}, "run_times": {"this_property": ["Our DFT code, r²SCAN single point with density of states (20 atoms, 192 k-points, 1,127-point k-mesh for the density of states, spin-polarised): 1.9 min on 16 vCPUs (Intel Xeon)."]}}